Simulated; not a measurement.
{"formula": "BaSi4O9", "space_group": "P321", "property": "point defect", "of": {"defect": "La on Ba's site"}, "method": {"name": "HSE06 supercell at one k-point, with the atoms held where r²SCAN left them after a search in PBEsol, and corrected for its size", "program": "VASP 6.6.1, with our DFT code for the band gap and the permittivities, and pydefect 0.10.1 for the correction"}, "notes": ["Charges from +1 to −3 were calculated, in a supercell of 126 atoms whose images lie 11.3 Å apart. There, at one mean-value k-point, away from Γ, VASP relaxed 20 defect structures with PBEsol, and then, with r²SCAN, the best at each charge that the defect held. A relaxation stops, often at its first step in the second functional, once it is predicted to gain under 4 meV more in the first or 8 meV in the second, and that gain is counted. One that runs out of steps may have up to 50 meV left. The size correction (after Kumagai and Oba) uses a static permittivity of 8.3 to 9.2 by axis.", "The remaining notes are on the crystal's structure and ground state.", "The measured crystal that matches it was made under high pressure, and may be only metastable at normal pressure.", "A real form can lie above another if it is made at high pressure or temperature. DFT can also misrank two forms, as r²SCAN puts rutile above anatase, and hcp Co above bcc.", "The gap in r²SCAN is typically 20 to 30% too narrow, by our tests."], "caution": "Some of these results are doubtful; see the notes after them.", "structure": {"cell": {"a": 11.266, "c": 4.487}, "sites": [["Ba", "3e", 0.3343, 0, 0], ["Si", "1a", 0, 0, 0], ["Si", "2d", "1/3", "2/3", 0.9032], ["Si", "3f", 0.8188, 0, 0.5], ["Si", "6g", 0.1477, 0.6649, 0.4125], ["O", "3f", 0.5289, 0, 0.5], ["O", "6g", 0.0713, 0.1491, 0.7657], ["O", "6g", 0.1114, 0.7863, 0.33], ["O", "6g", 0.186, 0.6018, 0.1308], ["O", "6g", 0.2586, 0.7406, 0.6759]], "relaxed_in": "r²SCAN", "starting_structure": "a measured one from the Crystallography Open Database"}, "values": {"stable_charges": null, "transition_levels": null}, "ground_state": {"method": "r²SCAN", "program": "our DFT code", "energy_above_hull_meV_per_atom": 30, "magnetic_order": "none"}, "notes_on_the_results": {"notes": ["VASP then ran HSE06 on three of the defect's structures and on the perfect cell, with the atoms held. Those are the states that were stable in r²SCAN or might become so, with any other spin that lay lowest in PBEsol but that neither of the two could hold, and the hybrid hasn't tested any other charge. The valence-band top is the perfect cell's highest level, moved by r²SCAN's step from its k-point to the true top, and the gap of 6.5 eV is HSE06's by our DFT code.", "Its levels in HSE06 aren't settled, since not every run finished soundly.", "Counting from the valence-band top, the study from r²SCAN's energies, in the same gap, has (+1/0) at 4.95 eV. Not all of that study's levels are settled.", "These further numbers aren't settled. By HSE06's own states, at +1 and 0, (+1/0) lies 1.49 eV below the conduction-band bottom.", "The remaining notes are on the crystal's structure and ground state.", "The crystal's relaxation began in space group P3 with 42 atoms in the primitive cell, and ended within 0.03 Å of the higher symmetry of space group P321.", "Another structure of this formula, one from the Materials Project in space group P-6c2, lies 21 meV per atom below the crystal."], "on_the_method": {"known_error": "Twenty donors' levels were 0.13 eV from measured ones on average, but the eight deeper than 0.1 eV were 0.3 off and the worst 1.2."}}, "run_times": {"this_property": ["Our DFT code, r²SCAN single point (42 atoms, 20 k-points): 67 s on 4 vCPUs (AMD EPYC 7R43).", "Our DFT code, HSE06 single point with band energies (42 atoms, 20 k-points, bands at 1 k-point): 3.0 min on 16 vCPUs (AMD EPYC).", "Our DFT code, r²SCAN single point with band energies (42 atoms, 45 k-points, bands at 4 k-points): 14 s on 16 vCPUs (AMD EPYC).", "Our DFT code, r²SCAN DFPT Γ-point phonons, permittivity and Born charges with their ground state (42 atoms, 20 k-points, further k-points of its own for the field's response): 2.5 min on 16 vCPUs (AMD EPYC).", "pydefect, finite-size charge corrections, 21 runs: 2 to 4 s each on 4 vCPUs, summing to 59 s.", "Its runs, timed or not, include those on the perfect crystal, and the semilocal search for the defect's structures."]}}